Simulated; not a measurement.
{"molecule": "WOCl4(AsH3)", "what": "The cross section and rate for the ionisation of (arsine)tetrachlorooxotungsten by electrons, with its polarisability, in the gas", "formula": "H3AsCl4OW", "ligands": {"AsH3": "arsine"}, "about": "Each species is calculated as one molecule in vacuum, in its lowest form found. Molecules are chosen to fill series, and some have never been made.", "series": ["The ions of WOCl4L (L neutral), in the gas"], "method": {"structure": "The lowest form found of the neutral, a singlet, from starts that the learned potential OrbMol-v2 proposed. It was relaxed in ωB97X-D3(BJ), in PySCF.", "cross_section": "The binary-encounter-Bethe (BEB) model of Kim and Rudd (Phys. Rev. A 50, 3954), a formula with no fitted constant, on the binding and kinetic energies of Hartree–Fock orbitals from PySCF 2.15.1. Those are in def2-TZVP. The level with the largest share (95%) of the orbital that ωB97X-D3(BJ)'s ion lacks is moved to ωB97M-V's vertical ionisation energy, as is any that lies above that, and the others keep Hartree–Fock's energies, which are often too deep. The rates depend strongly on those levels, so they're rougher than the peak. It's the total over all the ions that a collision gives, but leaves out excitation followed by autoionisation. Orbitals of like energies are listed together. Atoms beyond Ne have that basis uncontracted, and SBKJC core potentials, after Huo and Kim (Chem. Phys. Lett. 319, 576). Ionisation from those cores is left out.", "on_G₀W₀'s_levels": "The same sum, on ωB97X-D3(BJ)'s orbitals in that basis, with their binding energies from PySCF's G₀W₀ (density-fitted, by analytic continuation), and with no level moved. Each estimates a band of the photoelectron spectrum, without spin–orbit coupling, though beyond about 20 eV a real band often breaks up into satellites. Levels that DFT puts deeper than 40 eV only keep DFT's energies, and are marked so. A level's make-up is Löwdin's, in the free atoms' orbitals.", "dipole_and_polarisability": "ωB97M-V without its VV10 term, in PySCF, with all electrons in x2c-TZVPPall and diffuse functions. The polarisability is the electronic part alone, from the dipole in small static fields."}, "checks_against_measurements": ["On 1 measured peak cross section of a transition metal's compound, BEB on Hartree–Fock's levels is off by 0.30 Å² (2.0%), but that is too few to judge. BEB on G₀W₀'s levels is off by 9.7%.", "The rates, and the cross sections away from the peak, aren't checked.", "On 23 measured first photoelectron bands of transition metals' compounds (mostly closed shells), G₀W₀ is off by a mean of 0.25 eV (2.6%) and at most 0.7 eV, which passes the limit of 5% that was set beforehand. Their deeper levels aren't checked.", "On 16 measured polarisabilities (of hydrides, halides, three metallocenes and OsO4), ωB97M-V is off by a mean of 0.31 Å³ (3.6%), which passes the limit of 6% that was set beforehand, as do its trends. It had no case like this one, so this counts as unchecked."], "vertical_ionisation_energy_eV": {"ωB97M-V": 10.38, "PBE0-D3(BJ)": 10.12, "r²SCAN-D4": 9.93, "B2GP-PLYP-D3(BJ)": 10.22, "CCSD(T)": 10.37}, "Hartree–Fock_orbitals_[binding_eV,kinetic_eV,electrons]": [[11.3, 22.1, 2, "moved to the ionisation energy"], [11.9, 26.3, 2], [12.7, 26.6, 6], [12.8, 29.7, 2], [12.9, 26.2, 2], [14.4, 24.8, 6], [15.1, 19.3, 4], [15.4, 20.9, 2], [16.3, 28.9, 2], [16.5, 23.4, 2], [16.8, 43.4, 4], [17.7, 58.8, 2], [24.5, 10.1, 2], [29.7, 15.9, 6], [30.5, 14.4, 2], [35.5, 82.4, 2], [59.2, 50.3, 6], [99.7, 37.0, 2], [561.9, 794.7, 2]], "BEB_cross_section_Å²": {"12 eV": 0.256, "15 eV": 2.0, "20 eV": 7.06, "30 eV": 14.1, "50 eV": 19.9, "70 eV": 21.1, "100 eV": 20.5, "200 eV": 16.2, "500 eV": 9.42, "1000 eV": 5.69}, "its_peak": {"eV": 74, "Å²": 21.1}, "BEB_rate_coefficient_for_Maxwellian_electrons_m³_per_s": {"kT = 2 eV": {"value": 3e-16, "with_the_methods'_highest_and_lowest_ionisation_energies": [3e-16, 3.3e-16]}, "kT = 3 eV": {"value": 3.1e-15, "with_the_methods'_highest_and_lowest_ionisation_energies": [3.1e-15, 3.3e-15]}, "kT = 5 eV": {"value": 2.4e-14, "with_the_methods'_highest_and_lowest_ionisation_energies": [2.4e-14, 2.5e-14]}, "kT = 10 eV": {"value": 1.4e-13, "with_the_methods'_highest_and_lowest_ionisation_energies": [1.4e-13, 1.4e-13]}}, "on_G₀W₀'s_levels": {"G₀W₀_levels_[binding_eV,kinetic_eV,electrons,make-up]": [[10.6, 23.1, 2, "40% As 4p, 35% Cl 3p"], [10.9, 26.7, 2, "100% Cl 3p"], [11.6, 27.1, 8, "93% Cl 3p"], [11.7, 31.0, 2, "82% Cl 3p"], [13.0, 30.5, 2, "59% Cl 3p, 20% O 2p"], [13.1, 25.3, 4, "86% Cl 3p"], [14.0, 22.2, 2, "68% Cl 3p, 28% W 5d"], [14.2, 20.3, 4, "42% H 1s, 40% As 4p"], [14.6, 29.6, 2, "61% Cl 3p, 31% W 5d"], [14.9, 25.9, 2, "62% Cl 3p"], [14.9, 42.5, 4, "43% O 2p, 35% W 5d"], [15.1, 51.7, 2, "42% O 2p, 26% W 5d"], [21.8, 10.2, 2, "62% As 4s, 33% H 1s"], [24.9, 16.0, 6, "93% Cl 3s"], [25.5, 14.7, 2, "79% Cl 3s"], [29.3, 83.6, 2, "79% O 2s"], [53.0, 50.1, 6, "97% W 5p", "DFT's"], [88.8, 37.4, 2, "97% W 5s", "DFT's"], [525.1, 793.9, 2, "100% O 1s", "DFT's"]], "BEB_cross_section_Å²": {"12 eV": 0.504, "15 eV": 3.43, "20 eV": 9.68, "30 eV": 17.7, "50 eV": 23.8, "70 eV": 24.8, "100 eV": 23.8, "200 eV": 18.5, "500 eV": 10.7, "1000 eV": 6.41}, "its_peak": {"eV": 70, "Å²": 24.8}, "BEB_rate_coefficient_for_Maxwellian_electrons_m³_per_s": {"kT = 2 eV": 4.8e-16, "kT = 3 eV": 4.6e-15, "kT = 5 eV": 3.3e-14, "kT = 10 eV": 1.8e-13}, "agreement": "Its first level, at 10.55 eV, is 2% above ωB97M-V's vertical ionisation energy without its spin–orbit shift. Its peak is 17% above that on Hartree–Fock's levels, and its rate at kT = 3 eV is 50% above theirs."}, "in_ωB97M-V": {"dipole_moment_D": 3.46, "mean_polarisability_Å³": 20.6}, "atoms_in_ωB97X-D3(BJ)_Å": "W 0.000 0.000 0.000; O 1.420 0.128 -0.871; Cl -1.492 -0.266 -1.735; Cl 0.822 0.209 2.138; Cl -0.079 -2.273 0.326; Cl -0.598 2.226 0.087; As -2.461 -0.110 1.445; H -3.115 -1.423 1.776; H -3.645 0.576 0.827; H -2.529 0.520 2.807", "run_times": ["ωB97X-D3(BJ) relaxations of a neutral species, with its vibrations, and its single points in four functionals and with spin–orbit coupling, and its ions at that structure, its Hartree–Fock orbitals and its dipole in small fields, in PySCF (10 atoms): 1,500 s on 8 vCPUs (Intel Xeon).", "ωB97X-D3(BJ) single points of a neutral and its cation, with the neutral's Hartree–Fock orbitals and G0W0 levels, in PySCF (10 atoms): 320 s on 8 vCPUs (AMD EPYC)."]}